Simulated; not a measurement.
{"formula": "Ni4CdP3", "space_group": "Imm2", "property": "plasma frequency and Fermi velocity", "method": {"name": "r²SCAN", "program": "The DFT code and BoltzTraP2 26.3.1", "known_error": "In our tests on 28 metals, its plasma frequencies missed the measured ones by 13% in the median and were mostly too high, most of all in the magnets Fe and FeSn, at 1.7 and 2.6 times the measured."}, "notes": ["BoltzTraP2 interpolated the bands from 313 irreducible k-points. The sums over the Fermi surface are at 300 K, without spin–orbit coupling. The plasma frequency is Drude's, unscreened. All electrons are taken to have one mean free path λ, which isn't calculated. Correlations that make electrons heavier are left out."], "structure": {"cell": {"a": 3.336, "b": 10.873, "c": 5.691}, "sites": [["Ni", "4d", 0, 0.1244, 0], ["Ni", "4d", 0, 0.3374, 0.1388], ["Cd", "2a", 0, 0, 0.4157], ["P", "2b", 0, 0.5, 0.363], ["P", "4d", 0, 0.2932, 0.7529]], "relaxed_in": "r²SCAN", "starting_structure": "a calculated one, made by putting other elements into a structure from the Materials Project or the Crystallography Open Database and relaxing it with the learned potential PET-OMat"}, "values": {"plasma_frequency_eV": 3.74, "rms_fermi_velocity_1e5_m_per_s": 4.03, "resistivity_times_mean_free_path_1e-16_ohm_m2": 15.7, "lowest_plasma_frequency_eV": 3.24, "highest_plasma_frequency_eV": 4.55, "resistivity_times_mean_free_path_along_best_axis_1e-16_ohm_m2": 11.6, "resistivity_times_mean_free_path_along_worst_axis_1e-16_ohm_m2": 21.3}, "ground_state": {"method": "r²SCAN", "program": "dft", "energy_above_hull_meV_per_atom": 3, "magnetic_order": "none"}, "notes_on_the_results": {"notes": ["The plasma frequency is 4.55 eV along a, 3.28 along c and 3.24 along b, with a root mean square of 3.74. On their own k-mesh, these sums have 0.43 states per eV and atom at the Fermi level.", "The resistivity times λ is 11.6 × 10⁻¹⁶ Ω m² along a, 17.3 along c and 21.3 along b, with a harmonic mean of 15.7."]}, "run_times": {"this_property": ["r²SCAN single point with band energies (8 atoms, 432 k-points, bands at 135 k-points): 34 s on 4 vCPUs (Intel Xeon).", "r²SCAN single point with band energies, 2 runs (8 atoms, 432 k-points): 24 s (bands at 313 k-points) and 25 s (bands at 320 k-points) on 16 vCPUs (Intel Xeon).", "BoltzTraP2, band interpolation and Boltzmann transport, 2 runs (8 atoms, 4 bands): 5 s (135 irreducible k-points) and 6 s (313 irreducible k-points) on 4 vCPUs (AMD EPYC).", "Together these used 16 vCPU-minutes."]}}